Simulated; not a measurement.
{"formula": "Mn3Ge2", "space_group": "R-3m", "property": "a calculation that gave no result", "of": {"calculation": "magnetocrystalline anisotropy", "settings": {"functional": "r2SCAN", "self-consistent": false}}, "method": {"name": "magnetocrystalline anisotropy, for the crystal as relaxed in r²SCAN", "program": "dft"}, "notes": ["The remaining notes are on the crystal's structure and ground state.", "r²SCAN can give a metal moments that are too large, or that the real one lacks, and can choose the wrong order.", "r²SCAN's large moments on Mn made several metals' volumes over 5% too large in our tests."], "caution": "The crystal's structure or ground state is in some doubt; see the notes after the results.", "structure": {"cell": {"a": 5.215, "c": 19.206}, "sites": [["Mn", "18h", 0.1647, 0.8353, 0.4399], ["Ge", "6c", 0, 0, 0.1153], ["Ge", "6c", 0, 0, 0.332]], "relaxed_in": "r²SCAN", "starting_structure": "a calculated one from the Open Quantum Materials Database"}, "ground_state": {"method": "r²SCAN", "program": "dft", "energy_above_hull_meV_per_atom": 64, "magnetic_order": "antiferromagnetic"}, "notes_on_the_results": {"notes": ["The anisotropy is not settled, since the spins' response to spin–orbit coupling comes out unstable. An unstable response may be the method's fault, or the calculated collinear order may be no minimum.", "The remaining notes are on the crystal's structure and ground state.", "In its magnetic order, a distortion strains the crystal by up to 1.6% and shifts atoms by up to 0.06 Å, which is averaged out in the structure that is given."]}, "run_times": {"this_calculation": ["r²SCAN single point with force-theorem magnetic anisotropy, stopped by an error, 3 runs (20 atoms, 162 k-points, spin-polarised): 1.7 to 3.0 min each on 16 vCPUs (AMD EPYC), summing to 6.8 min."]}}